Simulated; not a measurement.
{"formula": "Ba2ScTaO6", "space_group": "Fm-3m", "property": "point defect", "of": {"defect": "interstitial H"}, "method": {"name": "r²SCAN supercell at one k-point, searched from several starting structures in PBEsol, relaxed in VASP, given its energies by single points in our DFT code, corrected for its size, and set against HSE06's band edges", "program": "VASP 6.6.1 for the supercells' structures, with our DFT code for their energies, our DFT code for the band edges and the permittivity, and pydefect 0.10.1 for the correction", "known_error": "Hydrogen's levels were 0.07 eV from measured ones on average in eight semiconductors, though in wide gaps it came out deep where a shallow state is also seen; formation energies were 0.5 eV off for Schottky and Frenkel pairs, nearly all in halides, and a like calculation of neutral oxygen vacancies was 0.8 eV off. All those tests but the oxygen vacancies' had VASP's energies for the supercells, and not our DFT code's. The cells weren't relaxed again in our DFT code, which would usually change the energies only slightly."}, "notes": ["Charges from +1 to −1 were calculated, in a supercell of 60 atoms whose images lie 10.1 Å apart. There, at one mean-value k-point, away from Γ, VASP relaxed nine defect structures with PBEsol, and then, with r²SCAN, the best at each charge that the defect held. A relaxation stops, often at its first step in the second functional, once it is predicted to gain under 4 meV more in the first or 8 meV in the second, and that gain is counted. One that runs out of steps may have up to 50 meV left. The size correction (after Kumagai and Oba) uses a static permittivity of 38.", "Only its likeliest places were calculated, so a lower one may have been missed. Only the nearest neighbours are listed, so longer bonds may be left out. In such a compound of Ta, HSE06's gap may be too wide as well as too narrow, and the levels' depths err with it. The edges' error also passes into the formation energies of charged states, and of those with a shallow or localised carrier.", "The remaining notes are on the crystal's structure and ground state.", "In a wide-gap oxide of Ti, V, Nb, Ta, Mo or W, the gap in r²SCAN is typically 0 to 15% below the measured edge of absorption, by our tests."], "values": {"host_band_gap_eV": 4.66, "stable_charges": [1, -1], "transition_levels": [{"charges": "+1/-1", "above_valence_band_eV": 4.13, "below_conduction_band_eV": 0.53}], "formation_energy_with_fermi_level_at_valence_band_top_eV": {"+1": -1.42, "-1": 6.83}, "formation_energy_with_fermi_level_in_mid_gap_eV": 0.91, "growth_for_these_energies": {"favours_the_defect": "most", "chemical_potentials_from_elements_at_0_K_eV": {"H": -0.71}, "in_equilibrium_with": ["H₂ gas at 1000 K and 1 bar"]}}, "structure": {"cell": {"a": 8.237}, "sites": [["Ba", "8c", 0.25, 0.25, 0.25], ["Sc", "4a", 0, 0, 0], ["Ta", "4b", 0.5, 0.5, 0.5], ["O", "24e", 0.2574, 0, 0]], "relaxed_in": "r²SCAN", "starting_structure": "a calculated one from the Materials Project"}, "ground_state": {"method": "r²SCAN", "program": "our DFT code", "energy_above_hull_meV_per_atom": 0, "magnetic_order": "none"}, "notes_on_the_results": {"notes": ["Aligned by the mean electrostatic potential, HSE06's valence-band top lies 0.72 eV below r²SCAN's, and its conduction-band bottom 0.35 eV above r²SCAN's, whose gap is 3.59 eV with the supercell's settings. These values leave out spin–orbit coupling, which narrows the ground state's gap by 0.07 eV. Unless it is said below, a deep level stays put while those edges move, so its depth changes by that edge's shift.", "The formation energies and levels are from single points in our DFT code with r²SCAN, at the same k-point, on the structures that VASP relaxed: the perfect cell's and the defect's at charges of +1, 0 and −1. The elements' energies are our DFT code's too, as the chemical potentials are. The structures, the spins and the orbitals that decide which states count are VASP's. So are r²SCAN's own gap and band edges above.", "The level (+1/−1) takes more than one electron at once (negative U), and there the charge 0 lies 0.52 eV higher by a hydrogen-like estimate.", "At a charge of +1, it has 1 O at 0.98 Å. At a charge of −1, it has 1 Ta at 1.76 Å, 2 O at 2.04 Å and 2 Ba at 2.39 Å.", "H₂ is taken as no richer than at 1000 K and 1 bar, and all else is at 0 K. Steam and hydrogen's other gaseous compounds are counted only as solids at 0 K, so in a crystal that hydrogen reduces easily the true formation energy is higher. With the Fermi level less than 1.42 eV above the valence-band top its energy is below zero, so it would form until it had pushed the Fermi level back."]}, "run_times": {"this_property": ["Our DFT code, HSE06 single point (10 atoms, 4×4×4 k-mesh): 11 s on 16 vCPUs (AMD EPYC).", "Our DFT code, r²SCAN single point with band energies (10 atoms, 5×5×5 k-mesh, bands at 4 k-points): 7 s on 4 vCPUs (AMD EPYC).", "Our DFT code, r²SCAN DFPT Γ-point phonons, permittivity and Born charges with their ground state (10 atoms, 4×4×4 k-mesh, further k-points of its own for the field's response): 33 s on 4 vCPUs (AMD EPYC).", "pydefect, finite-size charge corrections, 10 runs: 2 to 5 s each on 4 vCPUs (Intel Xeon), summing to 26 s.", "Our DFT code, r²SCAN single point, 4 runs (1 k-point): from 6 s (60 atoms) to 43 s (61 atoms, spin-polarised) on 4 vCPUs (Intel Xeon), summing to 97 s.", "Its runs, timed or not, include those on the perfect crystal, and any on an element, but not those behind its hull of competing phases."]}}